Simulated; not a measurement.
{"formula": "Sr2TeCl2", "space_group": "P-3m1", "property": "refractive index and optical absorption", "method": {"name": "r²SCAN+rVV10 by independent particles, moved to HSE06's gap, without excitons, local fields, phonons or spin–orbit coupling", "program": "dft", "known_error": "In our tests on 54 crystals with direct gaps over 1.2 eV, it missed the refractive index measured below the gap by 3% on average, while Abbe numbers were about a quarter too high, and absorption near the edge was often only half the measured."}, "notes": ["If p, d or f levels of Te form a band edge, spin–orbit coupling mixes them, which can brighten a weak or forbidden transition, though not one that parity forbids, and can shrink the spread between polarisations.", "The onsets share the error of HSE06's gap. In our tests on 150 semiconductors to which it gave 1 to 4 eV, HSE06 missed the measured gap by 0.3 eV on average, and was up to about 1 eV too narrow in ionic ones.", "The remaining notes are on the crystal's structure and ground state.", "The gap in r²SCAN+rVV10 is typically 20 to 30% too narrow, by our tests.", "With spin–orbit coupling a gap in r²SCAN+rVV10 is usually too narrow, so it needn't be nearer the real one than the gap without."], "caution": "Some of these results are doubtful; see the notes after them.", "structure": {"cell": {"a": 4.778, "c": 7.996}, "sites": [["Sr", "2d", "1/3", "2/3", 0.2406], ["Te", "1a", 0, 0, 0], ["Cl", "2d", "1/3", "2/3", 0.6258]], "relaxed_in": "r²SCAN+rVV10", "starting_structure": "a calculated one from the Alexandria database"}, "values": {"refractive_index_at_long_wavelengths": 1.98, "electronic_permittivity": 3.93, "refractive_index_at_589_nm": 2.06, "refractive_index_at_589_nm_by_polarisation": {"across c": 2.07, "along c": 2.03}, "birefringence_at_long_wavelengths": 0.03, "birefringence_at_589_nm": 0.04, "abbe_number": 19, "onset_of_direct_absorption_at_1_per_μm_eV": 4.35, "onset_above_band_gap_eV": 0.48, "onset_of_direct_absorption_at_10_per_μm_eV": 4.47, "direct_absorption_at_589_nm_per_μm": 0, "efficiency_of_an_ideal_solar_cell_0.5_μm_thick_by_direct_absorption_percent": 0.0}, "ground_state": {"method": "r²SCAN+rVV10", "program": "dft", "energy_above_hull_meV_per_atom": 16, "magnetic_order": "none"}, "notes_on_the_results": {"notes": ["Every transition is moved up by 0.51 eV, which makes the least direct gap 4.19 eV, as in HSE06. The band gap in HSE06 is 3.87 eV, and without phonons nothing is absorbed between the two.", "The transition across r²SCAN+rVV10's least direct gap, at Γ, is weak: its Kane energy 2|p|²/m is 0.80 eV, as a mean over polarisations (1.2 across c and 0.00 along c). That is summed over the 2 transitions within about 0.03 eV of the lowest. The first transition at that point whose mean Kane energy is 1 eV or more lies 0.49 eV higher.", "Some polarisation reaches 1 per μm at 4.34 eV, and at 4.49 eV all of them do, a spread of 0.15 eV. By axis, it is first reached at 4.34 eV across c and 4.49 eV along c.", "Up to 11 eV, the mean ε₂, smoothed by 0.1 eV, has peaks of 5.3 at 5.1 eV, 7.4 at 7.1 eV and 3.3 at 9.2 eV.", "Spin–orbit coupling, which is left out, narrows the least direct gap by 0.26 eV, and may move the onsets by as much."]}, "run_times": {"this_property": ["HSE06 single point with band energies (5 atoms, 36 k-points, bands at 3 k-points): 10 s on 16 vCPUs (Intel Xeon Platinum 8259CL).", "r²SCAN+rVV10 single point with independent-particle optics (5 atoms, 144 k-points, 64 bands, k·p interpolation between the k-points): 33 s on 4 vCPUs (Intel Xeon).", "r²SCAN+rVV10 single point with independent-particle optics (5 atoms, 144 k-points, 1 k-point for the optics, 24 empty bands): 12 s on 4 vCPUs (Intel Xeon).", "Together these used 5.7 vCPU-minutes."]}}